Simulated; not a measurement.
{"formula": "Rb2Cd2Se2S", "space_group": "C2/m", "property": "refractive index and optical absorption", "method": {"name": "r²SCAN+rVV10 by independent particles, moved to HSE06's gap, without excitons, local fields, phonons or spin–orbit coupling", "program": "dft", "known_error": "In our tests on 54 crystals with direct gaps over 1.2 eV, it missed the refractive index measured below the gap by 3% on average, while Abbe numbers were about a quarter too high, and absorption near the edge was often only half the measured."}, "notes": ["The onsets share the error of HSE06's gap. In our tests on 150 semiconductors to which it gave 1 to 4 eV, HSE06 missed the measured gap by 0.3 eV on average, and was up to about 1 eV too narrow in ionic ones.", "The remaining notes are on the crystal's structure and ground state.", "The gap in r²SCAN+rVV10 is typically 20 to 30% too narrow, by our tests."], "structure": {"cell": {"a": 14.211, "b": 4.338, "c": 8.28, "beta": 122.76}, "sites": [["Rb", "4i", 0.4411, 0, 0.6689], ["Cd", "4i", 0.194, 0, 0.0801], ["Se", "4i", 0.1832, 0, 0.7352], ["S", "2a", 0, 0, 0]], "relaxed_in": "r²SCAN+rVV10", "starting_structure": "a calculated one from the Alexandria database"}, "values": {"refractive_index_at_long_wavelengths": 2.18, "electronic_permittivity": 4.75, "refractive_index_at_589_nm": 2.35, "refractive_index_at_589_nm_by_polarisation": {"at 17° from c": 2.26, "at 15° from a": 2.39, "along b": 2.4}, "birefringence_at_long_wavelengths": 0.086, "birefringence_at_589_nm": 0.136, "abbe_number": null, "onset_of_direct_absorption_at_1_per_μm_eV": 2.41, "onset_above_band_gap_eV": 0.12, "onset_of_direct_absorption_at_10_per_μm_eV": 3.24, "direct_absorption_at_589_nm_per_μm": 0, "efficiency_of_an_ideal_solar_cell_0.5_μm_thick_by_direct_absorption_percent": 14.0}, "ground_state": {"method": "r²SCAN+rVV10", "program": "dft", "energy_above_hull_meV_per_atom": 16, "magnetic_order": "none"}, "notes_on_the_results": {"notes": ["Every transition is moved up by 0.55 eV, which makes the least direct gap 2.29 eV, as in HSE06. That is also its band gap.", "The transition across r²SCAN+rVV10's least direct gap, at Γ, is allowed: its Kane energy 2|p|²/m is 1.61 eV, as a mean over polarisations.", "Some polarisation reaches 1 per μm at 2.30 eV, and at 2.59 eV all of them do, a spread of 0.28 eV. The first polarisation lies along b and the last perpendicular to the ab plane, 90° apart.", "Up to 9 eV, the mean ε₂, smoothed by 0.1 eV, has peaks of 5.3 at 5.2 eV and 7.5 at 6.1 eV.", "The mean index rises by 0.2083 from 656 to 486 nm, for an Abbe number of 6.5, which doesn't count, since the crystal absorbs at or near those wavelengths.", "Sunlight (AM1.5G) offers 9.2 mA/cm² above the band gap of 2.29 eV, of which a film 500 nm thick on a mirror, with no reflection at its front, absorbs 7.7. With only the radiative loss of a perfect absorber with that gap, a film's efficiency would be 14.0%."]}, "run_times": {"this_property": ["HSE06 single point with band energies (7 atoms, 54 k-points, bands at 4 k-points): 10 s on 16 vCPUs (AMD EPYC).", "r²SCAN+rVV10 single point with independent-particle optics (7 atoms, 80 k-points, 20-point k-mesh for the optics, 86 bands, k·p interpolation between the k-points): 63 s on 4 vCPUs (Intel Xeon).", "r²SCAN+rVV10 single point with independent-particle optics (7 atoms, 80 k-points, 1 k-point for the optics, 14 empty bands): 31 s on 4 vCPUs (Intel Xeon).", "Together these used 8.9 vCPU-minutes."]}}